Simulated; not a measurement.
{"formula": "Np2H2TeS", "space_group": "P-3m1", "property": "Mössbauer parameters", "of": {"nucleus": "237Np"}, "method": {"name": "r²SCAN", "program": "dft", "known_error": "In our tests its isomer shifts missed 6 measured ones by 6 mm/s on average, of a range of 92."}, "notes": ["The parameters are for atoms at rest. They are calculated with harder PAW data than usual. Velocities are for the γ ray of 59.54 keV. The coupling is eQVzz, for the ground level's tabulated quadrupole moment Q of +3886 mb (Stone, IAEA, INDC(NDS)-0833, 2021).", "The isomer shift is against NpAl₂, from the density at the nucleus by a straight line that is fitted to the measured shifts of 6 sites. So few sites, of which only one is in a metal, make the known error itself unsure. The one of Np(VI) was missed by 16 mm/s when it was left out of the fit. We haven't compared this nucleus's calculated couplings with measured ones.", "Spin–orbit coupling is left out, which can move the gradients at and beside Np and Te. In our tests it moved some heavy elements' by next to nothing, and Bi's in Bi₂Se₃ by over half.", "The gradients are those of the magnetic state, whose order, uneven filling of the orbitals or slight distortion can give a site a gradient or an asymmetry that the structure's symmetry forbids.", "The remaining notes are on the crystal's structure and ground state.", "A partly filled 5f shell has several states in r²SCAN, and a calculation can end in one that is up to 0.1 eV per atom above the lowest, with another gap and another ranking of the magnetic orders.", "The ground state's moments on neptunium are the spins alone, without the orbital moments that spin–orbit coupling brings. The real moments on neptunium, and their order, may be quite different, or they may vanish.", "r²SCAN puts the filled 5f levels of neptunium too high and the empty ones too low, so the real gap may be much wider than r²SCAN's.", "The ground state's two gaps alone don't show whether spin–orbit coupling has inverted the bands.", "With spin–orbit coupling a gap in r²SCAN is usually too narrow, unless the bands are inverted, so it needn't be nearer the real one than the gap without.", "r²SCAN can choose the wrong magnetic order, or give one to a crystal that really has none."], "caution": "The crystal's structure or ground state is in some doubt; see the notes after the results.", "structure": {"cell": {"a": 4.007, "c": 8.12}, "sites": [["Np", "2d", "1/3", "2/3", 0.2731], ["H", "2d", "1/3", "2/3", 0.7351], ["Te", "1a", 0, 0, 0], ["S", "1b", 0, 0, 0.5]], "relaxed_in": "r²SCAN", "starting_structure": "a calculated one from the Alexandria database"}, "values": {"sites": {"Np": {"isomer_shift_mm_per_s": 27, "quadrupole_coupling_mm_per_s": null}}}, "ground_state": {"method": "r²SCAN", "program": "dft", "energy_above_hull_meV_per_atom": 14, "magnetic_order": "antiferromagnetic", "kind_of_order_is_decided_in_this_method": false}, "notes_on_the_results": {"notes": ["At Np the calculation gives a quadrupole coupling eQVzz of +38.19 mm/s, from Vzz = +19.5 along c and η = 0, with Vzz in 10²¹ V/m².", "No quadrupole coupling is given as a value, since the f shell may be partly filled, and this calculation can't be relied on for which of its orbitals are filled.", "No hyperfine field is given, since at Np it usually comes mostly from the 5f electrons' orbital moment, which needs spin–orbit coupling.", "The remaining notes are on the crystal's structure and ground state.", "Its orders lie further apart than couplings of spins could put them, mostly by their fillings of the 5f orbitals, so the order is in doubt."]}, "run_times": {"this_property": ["r²SCAN single point with electric field gradients (12 atoms, 225 k-points, spin-polarised, 800 eV cutoff): 2.9 min on 4 vCPUs (Intel Xeon)."]}}